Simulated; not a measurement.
{"subject": "A step of wet etching: the Si–O bond of Si(OH)₂–O in the ring Si(OH)₂O(Si(OH)₂O)₃, attacked in water by HF, with 3 further water molecules", "context": "The cluster is a free molecule that stands for one site of SiO₂, with no lattice to hold it. The etchant is met in dilute HF. Clusters and etchants are crossed systematically, so this needn't be a workable etch, and one step's rate isn't a film's etch rate.", "cluster_smiles": "O[Si]1(O)O[Si](O)(O)O[Si:1](O)(O)[O:2][Si](O)(O)O1", "etchant_smiles": "[FH:3]", "numbered_atoms": "1 is the centre, 2 leaves it, and 3 or an atom like it attacks. Protons on N, O, S and halogens are free to move, so the names are of the starting forms.", "total_charge": 0, "method": {"search": "A learned potential (OrbMol-v2), with a correction for the solvent that we fitted to DFT, searched at random for the complexes, intermediates and saddles, with protons passing directly or by way of the other molecules. It kept only paths on which the named etchant breaks the named bond, though a water may bind the centre too, and which leave the cluster's other bonds whole. So an attack by another of the molecules, on another bond or on a capping group may be faster. Most of that search ran on a quicker network that we taught to copy the potential, which then refined the lowest. All structures are closed shells, so no path by way of radicals, or of the solid's own electrons and holes, was searched.", "structures_and_vibrations": "B3LYP-D4 in PySCF, in a C-PCM continuum of water with SMD's radii (but at least 2 Å for metals), then converged the lowest candidates, followed each saddle downhill to both its ends by relaxations in short steps, and gave the vibrations, by differences of its forces. Its basis is def2-SVP on H to F, and def2-TZVP on heavier atoms without the main groups' f functions, with diffuse functions on N, chalcogens and halogens. Every structure, vibration and energy here is from DFT or beyond. ", "energies": "Final energies are single points by PySCF, in the def2-TZVPD basis with density fitting, in SMD's continuum of water at 25 °C, with SMD18's radii for Br and I and at least 2 Å for each metal. Elements past Kr have def2's scalar-relativistic core potentials, and there is no other relativity, no spin–orbit coupling and no counterpoise correction. The second continuum is C-PCM, with 1.2 times the van der Waals radii (1.32 Å for H, and at least 2.4 Å for metals) and no surface tensions. The values in a vacuum are on the same structures. There most ions with two or more negative charges don't bind their last electrons, which only the basis holds in. CCSD(T) is a composite estimate of its basis limit in a vacuum, with ωB97M-V's solvation energy added: Hartree–Fock in quadruple zeta, MP2's correlation extrapolated from triple and quadruple zeta (both by PySCF), and Psi4's DLPNO-CCSD(T) less its local MP2 in triple zeta, with its normal cut-offs, but for a tight one on pairs and looser ones on triples. The bases are jun-cc-pV(n+d)Z for H, B to F and Al to Cl, cc-pwCVnZ for the d block, and aug-cc-pwCVnZ less its highest diffuse shell for the heavier p block, with core potentials from Cu on. The d block's outer cores and the heavier p block's d shells are correlated, and other cores are frozen. On 14 small reactions of ours, the local approximation was 0.014 eV (0.6% of their mean size) from canonical CCSD(T) on average, and at most 0.04 eV (3%), and bound every complex a little too weakly.", "charges_and_bond_orders": "Charges, Wiberg's bond orders (both in intrinsic atomic orbitals) and frontier levels are ωB97M-V's in SMD. Atoms are numbered by their lines in that point's own structure, and angles are in degrees.", "free_energies": "A free energy adds to each method's energy the zero-point and thermal terms of a rigid rotor and harmonic oscillator, with Grimme's free-rotor entropy for soft modes, at 1 mol/L. Each state is the lowest arrangement that was found for it, with no symmetry number or entropy of conformers, so values are for one bond. Changes of conformer and of hydrogen bonds, the moves of protons away from an intermediate's centre or within the reactants' and products' complexes, and a metal's uptake of water are all taken to be fast.", "barriers_and_rates": "The barrier is the largest rise in free energy along the path, from the separate reactants, their complex, or any intermediate that is reached before that rise's top. B3LYP-D4, with estimated thermal terms, judges which minima off the path are so reached. But where such a minimum seemed deep enough to raise the barrier, and its way in lay within about 30 kJ/mol of that top, ωB97M-V at 25 °C settles it for all methods. Every method's barrier is along the path that is lowest by ωB97M-V, which needn't be its own lowest. Rates are Eyring's, with no tunnelling or recrossing. The continuum is that of pure water at 25 °C at every temperature, which is a rough stand-in for a hot or concentrated bath, and its own entropy is counted in the energy. Bringing molecules together costs a gas's entropy here, so a barrier from the separate reactants probably grows too fast with temperature, by roughly 15 kJ/mol in 100 K, and these rates give no reliable activation energy."}, "known_errors": "These calculations missed their check against measurements, in every method. On 31 measured rates of molecules in water, ωB97M-V's barriers are 13 kJ/mol (17%) off on average, which is over a hundredfold in rate. It orders 49 of 53 clearly different pairs of molecules' rates rightly, but its differences are about as far off as the measured ones are large. Against 19 etch rates of Si, Ge and their compounds, each taken as one site's barrier, it's 27 kJ/mol (30%) off, and orders only 16 of 21 clear pairs rightly, so it doesn't predict selectivities. Its 22 activation energies are 30 kJ/mol (51%) too low on average. No molecule tested an oxidation, fluoride's attack on Si, or any bond of Si or Ge but Si–O, and nothing tested HfO₂, ZrO₂, a low-k film or any III–V compound but AlN. For Si–O bonds, ωB97M-V's barriers are 13 kJ/mol (19%) too high on average for four methylsiloxanes with H₃O⁺ and OH⁻, but 30 (30%) too low against six etch rates of silica. In our own tests, three new searches in place of the one, with an earlier and less thorough way of following them up, moved 102 barriers by 4 kJ/mol (6%) on average, 13 of them by over 10, and by at most 26. Converging and vibrating the structures again in a triple-zeta basis on every atom moved 21 smaller cases' barriers by 1.2 kJ/mol (1.4%) on average, and by at most 4. The forces leave out the grid's response. Adding it, on a finer grid, moved 34 structures' free energies by 0.3 kJ/mol on average (0.4% of a typical barrier), and by at most 3.", "separate_reactants": {"about": "The zero of every level is the cluster alone at 1 mol/L, and the etchant together with its waters at 1 mol/L, each in the continuum.", "cluster": {"centre": "Si9", "centre's_charge": 1.97, "centre's_neighbours": [{"atoms": "Si9–O12", "group": "O(Si), which leaves", "length_ang": 1.638, "bond_order": 0.69, "charge": -1.02, "hydrogen_bonds_accepted": 0}, {"atoms": "Si9–O8", "group": "O(Si)", "length_ang": 1.635, "bond_order": 0.7, "charge": -1.02, "hydrogen_bonds_accepted": 0, "angle_from_the_leaving_atom": 107}, {"atoms": "Si9–O10", "group": "OH", "length_ang": 1.62, "bond_order": 0.79, "charge": -0.9, "hydrogen_bonds_accepted": 0, "angle_from_the_leaving_atom": 112}, {"atoms": "Si9–O11", "group": "OH", "length_ang": 1.625, "bond_order": 0.77, "charge": -0.91, "hydrogen_bonds_accepted": 0, "angle_from_the_leaving_atom": 111}], "highest_filled_eV": -11.429, "lowest_empty_eV": 0.392}, "etchant_with_its_waters": {"molecules": "HF + 3 H₂O", "highest_filled_eV": -11.694}}, "mechanism": "associative: the centre takes a new group, and the bond breaks afterwards", "lowest_path_found": [{"point": "the reactants' complex", "molecules": "Si₄H₈O₁₂ + F⁻ + H₃O⁺ + 2 H₂O", "free_energy_at_25_C_kJ_per_mol": {"PBE0-D3(BJ)": -1.2, "r²SCAN-D4": -6.5, "LC-ωPBE-D3(BJ)": 9.0, "ωB97M-V in C-PCM": 13.7}, "energy_without_thermal_terms_by_ωB97M-V_kJ_per_mol": -59.5, "centre": "Si9", "centre's_charge": 1.96, "centre's_neighbours": [{"atoms": "Si9–O12", "group": "O(Si), which leaves", "length_ang": 1.631, "bond_order": 0.7, "charge": -1.02, "hydrogen_bonds_accepted": 0}, {"atoms": "Si9–O8", "group": "O(Si)", "length_ang": 1.624, "bond_order": 0.71, "charge": -1.02, "hydrogen_bonds_accepted": 0, "angle_from_the_leaving_atom": 109}, {"atoms": "Si9–O10", "group": "OH", "length_ang": 1.627, "bond_order": 0.77, "charge": -0.91, "hydrogen_bonds_accepted": 0, "angle_from_the_leaving_atom": 105}, {"atoms": "Si9–O11", "group": "OH", "length_ang": 1.628, "bond_order": 0.76, "charge": -0.92, "hydrogen_bonds_accepted": 1, "angle_from_the_leaving_atom": 111}]}, {"point": "saddle 1", "what": "Between the two ends of its descents, Si9–F17 forms and H29 moves from O20 to O10.", "unstable_mode_per_cm": "193i", "that_mode_mostly_changes": ["Si9–F17"], "free_energy_at_25_C_kJ_per_mol": {"ωB97M-V": 53.1, "PBE0-D3(BJ)": 54.0, "r²SCAN-D4": 44.7, "LC-ωPBE-D3(BJ)": 55.5, "ωB97M-V in C-PCM": 63.4}, "energy_without_thermal_terms_by_ωB97M-V_kJ_per_mol": -18.6, "centre": "Si9", "centre's_charge": 1.93, "centre's_neighbours": [{"atoms": "Si9–O12", "group": "O(Si), which leaves", "length_ang": 1.638, "bond_order": 0.7, "charge": -1.02, "hydrogen_bonds_accepted": 0}, {"atoms": "Si9–O8", "group": "O(Si)", "length_ang": 1.632, "bond_order": 0.69, "charge": -1.01, "hydrogen_bonds_accepted": 0, "angle_from_the_leaving_atom": 116}, {"atoms": "Si9–O10", "group": "OH", "length_ang": 1.706, "bond_order": 0.6, "charge": -0.86, "hydrogen_bonds_accepted": 1, "angle_from_the_leaving_atom": 100}, {"atoms": "Si9–O11", "group": "OH", "length_ang": 1.639, "bond_order": 0.77, "charge": -0.9, "hydrogen_bonds_accepted": 0, "angle_from_the_leaving_atom": 119}, {"atoms": "Si9–F17", "group": "F", "length_ang": 2.203, "bond_order": 0.22, "charge": -0.66, "hydrogen_bonds_accepted": 2, "angle_from_the_leaving_atom": 84}], "other_changing_bonds": [{"atoms": "O10–H29", "length_ang": 1.496, "bond_order": 0.2}, {"atoms": "O20–H29", "length_ang": 1.041, "bond_order": 0.62}]}, {"point": "intermediate 1", "what": "an adduct", "molecules": "Si₄H₉O₁₂F + 3 H₂O", "free_energy_at_25_C_kJ_per_mol": {"ωB97M-V": 11.0, "PBE0-D3(BJ)": 16.3, "r²SCAN-D4": 9.8, "LC-ωPBE-D3(BJ)": 16.8, "ωB97M-V in C-PCM": 15.4}, "energy_without_thermal_terms_by_ωB97M-V_kJ_per_mol": -62.4, "centre": "Si9", "centre's_charge": 1.94, "centre's_neighbours": [{"atoms": "Si9–O12", "group": "O(Si), which leaves", "length_ang": 1.643, "bond_order": 0.68, "charge": -1.02, "hydrogen_bonds_accepted": 0}, {"atoms": "Si9–O8", "group": "O(Si)", "length_ang": 1.646, "bond_order": 0.67, "charge": -1.02, "hydrogen_bonds_accepted": 0, "angle_from_the_leaving_atom": 117}, {"atoms": "Si9–O10", "group": "OH₂", "length_ang": 1.926, "bond_order": 0.37, "charge": -0.7, "hydrogen_bonds_accepted": 0, "angle_from_the_leaving_atom": 89}, {"atoms": "Si9–O11", "group": "OH", "length_ang": 1.65, "bond_order": 0.75, "charge": -0.9, "hydrogen_bonds_accepted": 0, "angle_from_the_leaving_atom": 120}, {"atoms": "Si9–F17", "group": "F", "length_ang": 1.715, "bond_order": 0.5, "charge": -0.61, "hydrogen_bonds_accepted": 1, "angle_from_the_leaving_atom": 94}]}, {"point": "saddle 2", "what": "Between the two ends of its descents, H30 moves from O11 to O18.", "unstable_mode_per_cm": "327i", "that_mode_mostly_changes": ["O18–H30", "O11–H30"], "free_energy_at_25_C_kJ_per_mol": {"ωB97M-V": 27.7, "PBE0-D3(BJ)": 28.4, "r²SCAN-D4": 19.7, "LC-ωPBE-D3(BJ)": 28.9, "ωB97M-V in C-PCM": 32.9}, "energy_without_thermal_terms_by_ωB97M-V_kJ_per_mol": -35.5, "note": "By ωB97M-V, with the thermal terms, it lies under a neighbouring minimum, and so is no barrier from that side.", "centre": "Si9", "centre's_charge": 1.94, "centre's_neighbours": [{"atoms": "Si9–O12", "group": "O(Si), which leaves", "length_ang": 1.712, "bond_order": 0.56, "charge": -1.04, "hydrogen_bonds_accepted": 0}, {"atoms": "Si9–O8", "group": "O(Si)", "length_ang": 1.671, "bond_order": 0.65, "charge": -1.02, "hydrogen_bonds_accepted": 0, "angle_from_the_leaving_atom": 95}, {"atoms": "Si9–O10", "group": "OH", "length_ang": 1.672, "bond_order": 0.72, "charge": -0.91, "hydrogen_bonds_accepted": 0, "angle_from_the_leaving_atom": 92}, {"atoms": "Si9–O11", "group": "OH₂", "length_ang": 1.744, "bond_order": 0.55, "charge": -0.75, "hydrogen_bonds_accepted": 0, "angle_from_the_leaving_atom": 87}, {"atoms": "Si9–F17", "group": "F", "length_ang": 1.72, "bond_order": 0.5, "charge": -0.65, "hydrogen_bonds_accepted": 0, "angle_from_the_leaving_atom": 172}], "other_changing_bonds": [{"atoms": "O11–H30", "length_ang": 1.17, "bond_order": 0.44}, {"atoms": "O18–H30", "length_ang": 1.242, "bond_order": 0.38}]}, {"point": "intermediate 2", "what": "an adduct", "molecules": "Si₄H₈O₁₂F⁻ + H₃O⁺ + 2 H₂O", "free_energy_at_25_C_kJ_per_mol": {"ωB97M-V": 34.8, "PBE0-D3(BJ)": 32.9, "r²SCAN-D4": 26.0, "LC-ωPBE-D3(BJ)": 36.4, "ωB97M-V in C-PCM": 40.4}, "energy_without_thermal_terms_by_ωB97M-V_kJ_per_mol": -41.0, "centre": "Si9", "centre's_charge": 1.93, "centre's_neighbours": [{"atoms": "Si9–O12", "group": "O(Si), which leaves", "length_ang": 1.73, "bond_order": 0.55, "charge": -1.03, "hydrogen_bonds_accepted": 0}, {"atoms": "Si9–O8", "group": "O(Si)", "length_ang": 1.672, "bond_order": 0.63, "charge": -1.02, "hydrogen_bonds_accepted": 0, "angle_from_the_leaving_atom": 94}, {"atoms": "Si9–O10", "group": "OH", "length_ang": 1.673, "bond_order": 0.72, "charge": -0.92, "hydrogen_bonds_accepted": 0, "angle_from_the_leaving_atom": 90}, {"atoms": "Si9–O11", "group": "OH", "length_ang": 1.706, "bond_order": 0.63, "charge": -0.85, "hydrogen_bonds_accepted": 1, "angle_from_the_leaving_atom": 89}, {"atoms": "Si9–F17", "group": "F", "length_ang": 1.75, "bond_order": 0.47, "charge": -0.66, "hydrogen_bonds_accepted": 0, "angle_from_the_leaving_atom": 175}]}, {"point": "saddle 3", "what": "Between the two ends of its descents, H33 moves from O20 to O12.", "unstable_mode_per_cm": "673i", "that_mode_mostly_changes": ["O12–H33", "O20–H33"], "free_energy_at_25_C_kJ_per_mol": {"ωB97M-V": 32.8, "PBE0-D3(BJ)": 32.5, "r²SCAN-D4": 23.7, "LC-ωPBE-D3(BJ)": 36.0, "ωB97M-V in C-PCM": 36.2}, "energy_without_thermal_terms_by_ωB97M-V_kJ_per_mol": -34.0, "note": "By ωB97M-V, with the thermal terms, it lies under a neighbouring minimum, and so is no barrier from that side.", "centre": "Si9", "centre's_charge": 1.93, "centre's_neighbours": [{"atoms": "Si9–O12", "group": "OH(Si), which leaves", "length_ang": 1.886, "bond_order": 0.4, "charge": -0.92, "hydrogen_bonds_accepted": 0}, {"atoms": "Si9–O8", "group": "O(Si)", "length_ang": 1.656, "bond_order": 0.66, "charge": -1.02, "hydrogen_bonds_accepted": 0, "angle_from_the_leaving_atom": 90}, {"atoms": "Si9–O10", "group": "OH", "length_ang": 1.671, "bond_order": 0.69, "charge": -0.89, "hydrogen_bonds_accepted": 1, "angle_from_the_leaving_atom": 87}, {"atoms": "Si9–O11", "group": "OH", "length_ang": 1.662, "bond_order": 0.73, "charge": -0.91, "hydrogen_bonds_accepted": 0, "angle_from_the_leaving_atom": 86}, {"atoms": "Si9–F17", "group": "F", "length_ang": 1.705, "bond_order": 0.51, "charge": -0.65, "hydrogen_bonds_accepted": 0, "angle_from_the_leaving_atom": 177}], "other_changing_bonds": [{"atoms": "O12–H33", "length_ang": 1.208, "bond_order": 0.42}, {"atoms": "O20–H33", "length_ang": 1.222, "bond_order": 0.41}]}, {"point": "intermediate 3", "what": "an adduct", "molecules": "Si₄H₉O₁₂F + 3 H₂O", "free_energy_at_25_C_kJ_per_mol": {"ωB97M-V": 23.7, "PBE0-D3(BJ)": 30.1, "r²SCAN-D4": 22.4, "LC-ωPBE-D3(BJ)": 29.1, "ωB97M-V in C-PCM": 27.9}, "energy_without_thermal_terms_by_ωB97M-V_kJ_per_mol": -46.4, "centre": "Si9", "centre's_charge": 1.94, "centre's_neighbours": [{"atoms": "Si9–O12", "group": "OH(Si), which leaves", "length_ang": 1.999, "bond_order": 0.31, "charge": -0.86, "hydrogen_bonds_accepted": 0}, {"atoms": "Si9–O8", "group": "O(Si)", "length_ang": 1.648, "bond_order": 0.68, "charge": -1.02, "hydrogen_bonds_accepted": 0, "angle_from_the_leaving_atom": 88}, {"atoms": "Si9–O10", "group": "OH", "length_ang": 1.658, "bond_order": 0.71, "charge": -0.89, "hydrogen_bonds_accepted": 0, "angle_from_the_leaving_atom": 82}, {"atoms": "Si9–O11", "group": "OH", "length_ang": 1.652, "bond_order": 0.74, "charge": -0.91, "hydrogen_bonds_accepted": 0, "angle_from_the_leaving_atom": 84}, {"atoms": "Si9–F17", "group": "F", "length_ang": 1.676, "bond_order": 0.54, "charge": -0.63, "hydrogen_bonds_accepted": 0, "angle_from_the_leaving_atom": 177}]}, {"point": "saddle 4", "what": "Between the two ends of its descents, Si9–O12 breaks.", "unstable_mode_per_cm": "115i", "that_mode_mostly_changes": ["Si9–O12"], "free_energy_at_25_C_kJ_per_mol": {"ωB97M-V": 26.1, "PBE0-D3(BJ)": 33.8, "r²SCAN-D4": 26.2, "LC-ωPBE-D3(BJ)": 34.0, "ωB97M-V in C-PCM": 29.6}, "energy_without_thermal_terms_by_ωB97M-V_kJ_per_mol": -43.8, "centre": "Si9", "centre's_charge": 1.96, "centre's_neighbours": [{"atoms": "Si9–O12", "group": "OH(Si), which leaves", "length_ang": 2.242, "bond_order": 0.2, "charge": -0.87, "hydrogen_bonds_accepted": 0}, {"atoms": "Si9–O8", "group": "O(Si)", "length_ang": 1.63, "bond_order": 0.71, "charge": -1.01, "hydrogen_bonds_accepted": 0, "angle_from_the_leaving_atom": 84}, {"atoms": "Si9–O10", "group": "OH", "length_ang": 1.646, "bond_order": 0.73, "charge": -0.89, "hydrogen_bonds_accepted": 0, "angle_from_the_leaving_atom": 79}, {"atoms": "Si9–O11", "group": "OH", "length_ang": 1.64, "bond_order": 0.75, "charge": -0.91, "hydrogen_bonds_accepted": 0, "angle_from_the_leaving_atom": 80}, {"atoms": "Si9–F17", "group": "F", "length_ang": 1.65, "bond_order": 0.57, "charge": -0.61, "hydrogen_bonds_accepted": 0, "angle_from_the_leaving_atom": 177}]}, {"point": "the products' complex", "molecules": "Si₄H₉O₁₂F + 3 H₂O", "free_energy_at_25_C_kJ_per_mol": {"ωB97M-V": -7.0, "PBE0-D3(BJ)": -10.7, "r²SCAN-D4": -13.8, "LC-ωPBE-D3(BJ)": -2.9, "ωB97M-V in C-PCM": -5.0}, "energy_without_thermal_terms_by_ωB97M-V_kJ_per_mol": -74.1, "centre": "Si9", "centre's_charge": 2.01, "centre's_neighbours": [{"atoms": "Si9–O12", "group": "OH(Si), which leaves", "length_ang": 3.463, "bond_order": 0, "charge": -0.91, "hydrogen_bonds_accepted": 1}, {"atoms": "Si9–O8", "group": "O(Si)", "length_ang": 1.621, "bond_order": 0.72, "charge": -1.02, "hydrogen_bonds_accepted": 0}, {"atoms": "Si9–O10", "group": "OH", "length_ang": 1.624, "bond_order": 0.76, "charge": -0.9, "hydrogen_bonds_accepted": 1}, {"atoms": "Si9–O11", "group": "OH", "length_ang": 1.614, "bond_order": 0.8, "charge": -0.93, "hydrogen_bonds_accepted": 0}, {"atoms": "Si9–F17", "group": "F", "length_ang": 1.603, "bond_order": 0.63, "charge": -0.58, "hydrogen_bonds_accepted": 0}]}], "barrier": {"at_25_C_kJ_per_mol": {"ωB97M-V": 53.1, "r²SCAN-D4": 51.2, "LC-ωPBE-D3(BJ)": 55.5, "ωB97M-V in C-PCM": 63.4}, "range_over_the_methods_kJ_per_mol": 12.2, "that_range_as_percent_of_ωB97M-V's_barrier": 23, "by_ωB97M-V_it_runs": "from the separate reactants to saddle 1", "its_parts_by_ωB97M-V_kJ_per_mol": {"energy_in_a_vacuum": -18.0, "the_continuum": -0.6, "zero_point_energy": 14.3, "thermal_enthalpy": -3.4, "minus_T_times_entropy": 60.8}, "the_same_rise_by_the_structures'_B3LYP-D4_kJ_per_mol": 45.1}, "rates": [{"celsius": 25, "barrier_by_ωB97M-V_kJ_per_mol": 53.1, "log10_of_the_rate_per_second_with_1_mol_per_L_of_etchant": {"ωB97M-V": 3.5, "PBE0-D3(BJ)": 3.1, "r²SCAN-D4": 3.8, "LC-ωPBE-D3(BJ)": 3.1, "ωB97M-V in C-PCM": 1.7}, "log10_of_the_dilute_rate_constant_from_the_separate_reactants_by_ωB97M-V_L_per_mol_s": 3.5}, {"celsius": 80, "barrier_by_ωB97M-V_kJ_per_mol": 64.7, "log10_of_the_rate_per_second_with_1_mol_per_L_of_etchant": {"ωB97M-V": 3.3, "PBE0-D3(BJ)": 3.2, "r²SCAN-D4": 4.5, "LC-ωPBE-D3(BJ)": 2.9, "ωB97M-V in C-PCM": 1.8}}], "another_path": {"mechanism": "associative: the centre takes a new group, and the bond breaks afterwards", "points": ["the reactants' complex", {"point": "saddle 5", "what": "Between the two ends of its descents, Si9–F17 forms.", "unstable_mode_per_cm": "174i", "that_mode_mostly_changes": ["Si9–F17"], "free_energy_at_25_C_kJ_per_mol": {"ωB97M-V": 61.0, "PBE0-D3(BJ)": 56.9, "r²SCAN-D4": 49.2, "LC-ωPBE-D3(BJ)": 62.3, "ωB97M-V in C-PCM": 66.2}, "energy_without_thermal_terms_by_ωB97M-V_kJ_per_mol": -13.7, "centre": "Si9", "centre's_charge": 1.94, "centre's_neighbours": [{"atoms": "Si9–O12", "group": "O(Si), which leaves", "length_ang": 1.66, "bond_order": 0.64, "charge": -1.02, "hydrogen_bonds_accepted": 0}, {"atoms": "Si9–O8", "group": "O(Si)", "length_ang": 1.632, "bond_order": 0.69, "charge": -1.01, "hydrogen_bonds_accepted": 0, "angle_from_the_leaving_atom": 103}, {"atoms": "Si9–O10", "group": "OH", "length_ang": 1.636, "bond_order": 0.77, "charge": -0.91, "hydrogen_bonds_accepted": 0, "angle_from_the_leaving_atom": 100}, {"atoms": "Si9–O11", "group": "OH", "length_ang": 1.663, "bond_order": 0.69, "charge": -0.86, "hydrogen_bonds_accepted": 1, "angle_from_the_leaving_atom": 98}, {"atoms": "Si9–F17", "group": "F", "length_ang": 2.304, "bond_order": 0.18, "charge": -0.72, "hydrogen_bonds_accepted": 1, "angle_from_the_leaving_atom": 173}]}, "intermediate 2", "saddle 3", "intermediate 3", "saddle 4", "the products' complex"], "barrier_at_25_C_kJ_per_mol": {"ωB97M-V": 61.0, "PBE0-D3(BJ)": 58.0, "r²SCAN-D4": 55.7, "LC-ωPBE-D3(BJ)": 62.3, "ωB97M-V in C-PCM": 66.2}}, "net_reaction": {"about": "That bond's reaction with the neutral reagent, between separate molecules in the continuum with no explicit water, each at 1 mol/L but for water, which is pure. Against eight measured equilibria, ωB97M-V's net reactions are 28 kJ/mol (109%) too favourable for the four in which HF replaces a borate's OH, and 6 (47%) off on average for the rest. Against the NBS tables (Wagman et al., J. Phys. Chem. Ref. Data 11, Suppl. 2, 1982), ωB97M-V in SMD hydrates a lone HF 14 kJ/mol (43%) too weakly, and a water 4 kJ/mol (16%) too strongly, which by itself makes the side with HF too high.", "smiles": "F + O[Si]1(O)O[Si](O)(O)O[Si](O)(O)O[Si](O)(O)O1 >> O[Si](O)(O)O[Si](O)(O)O[Si](O)(O)O[Si](O)(O)F", "free_energy_at_25_C_kJ_per_mol": {"ωB97M-V": -14.3, "PBE0-D3(BJ)": -16.8, "r²SCAN-D4": -22.0, "LC-ωPBE-D3(BJ)": -10.8, "CCSD(T)": -14.7, "ωB97M-V in C-PCM": -13.0}, "energy_without_thermal_terms_by_ωB97M-V_kJ_per_mol": -54.1}, "other_saddles_or_held_points": {"about": "These are the structures' own B3LYP-D4 energies, with no thermal terms, above the reactants' complex. None is on the paths above.", "list": [{"between": ["the products' complex", "intermediate 2"], "is_a_saddle": true, "energy_kJ_per_mol": 46.7, "changing_bonds_ang": ["Si–O 1.93", "O–H 1.22", "O–H 1.21"]}]}, "starts_in_the_search": 10432, "series": ["Rings of O and Si(OH)₂, in which what changes is the ring's size", "Si(OH)₂–O in the ring Si(OH)₂O(Si(OH)₂O)₃ with each etchant"], "structures_ang": {"the separate cluster": ["O -1.624 3.190 -0.318", "Si -1.200 1.639 -0.131", "O -2.558 0.746 0.064", "O -0.313 1.378 1.206", "Si 0.744 0.370 1.949", "O 0.744 0.595 3.554", "O 2.270 0.676 1.484", "O 0.301 -1.152 1.548", "Si -0.327 -2.067 0.347", "O 0.066 -3.630 0.513", "O -1.952 -2.040 0.380", "O 0.244 -1.449 -1.058", "Si 0.665 -0.096 -1.854", "O 2.193 0.225 -1.349", "O 0.527 -0.235 -3.463", "O -0.345 1.110 -1.422", "H -0.971 3.853 -0.590", "H -3.277 0.826 -0.582", "H -0.074 0.477 4.060", "H 2.463 0.553 0.531", "H 0.997 -3.896 0.552", "H -2.369 -1.156 0.315", "H 2.697 0.932 -1.783", "H 1.099 -0.848 -3.950"], "the reactants' complex": ["O -0.463 -1.820 1.867", "Si -0.572 -2.332 0.315", "O -1.140 -3.852 0.219", "O 0.876 -2.190 -0.403", "Si 2.233 -1.377 -0.806", "O 3.282 -1.398 0.434", "O 2.928 -2.026 -2.126", "O 1.834 0.147 -1.206", "Si 0.757 1.286 -1.629", "O 1.132 1.985 -3.049", "O 0.671 2.421 -0.464", "O -0.692 0.582 -1.881", "Si -2.044 -0.038 -1.221", "O -3.186 -0.277 -2.351", "O -2.643 0.989 -0.100", "O -1.679 -1.429 -0.462", "F 0.624 1.669 2.005", "O 1.815 -0.626 2.571", "O -1.930 3.507 -0.331", "O -1.506 0.635 2.279", "H -0.969 3.325 -0.419", "H -0.676 -4.567 0.681", "H 2.899 -1.124 1.306", "H 3.289 -2.925 -2.087", "H 1.959 2.482 -3.135", "H 0.702 2.140 0.496", "H -3.025 -0.891 -3.084", "H -2.486 1.975 -0.235", "H 0.421 -1.493 2.201", "H 2.124 -0.666 3.489", "H 1.483 0.297 2.424", "H -2.179 3.967 -1.148", "H -1.271 -0.335 2.246", "H -2.029 0.808 1.440", "H -0.541 1.152 2.164"], "saddle 1": ["O 3.435 -1.252 -0.692", "Si 2.331 -0.426 0.174", "O 2.965 0.021 1.603", "O 0.991 -1.325 0.421", "Si -0.434 -1.582 1.158", "O -0.242 -1.780 2.759", "O -1.154 -2.913 0.517", "O -1.453 -0.378 0.818", "Si -1.789 0.989 -0.007", "O -2.836 0.247 -1.130", "O -2.854 2.076 0.603", "O -0.614 1.510 -1.022", "Si 0.914 2.076 -1.051", "O 1.319 2.597 -2.541", "O 1.073 3.293 0.027", "O 1.942 0.850 -0.753", "F -0.540 1.927 1.546", "O 0.907 0.651 3.250", "O 0.059 -1.718 -3.094", "O -2.145 -2.083 -1.845", "H 3.858 -2.029 -0.298", "H 2.317 0.297 2.303", "H 0.175 -0.996 3.195", "H -0.727 -3.783 0.570", "H -3.211 0.802 -1.830", "H -2.455 2.627 1.295", "H 0.882 3.385 -2.895", "H 0.529 3.070 0.822", "H -2.486 -1.132 -1.590", "H 1.020 1.117 4.092", "H 0.322 1.226 2.676", "H 0.790 -2.112 -2.589", "H 0.263 -0.768 -3.126", "H -1.268 -1.948 -2.372", "H -1.884 -2.537 -0.994"], "intermediate 1": ["O 3.295 -1.221 -0.679", "Si 2.265 -0.373 0.259", "O 3.005 0.030 1.649", "O 0.917 -1.240 0.564", "Si -0.464 -1.466 1.398", "O -0.153 -1.674 2.983", "O -1.250 -2.779 0.820", "O -1.452 -0.213 1.144", "Si -1.594 1.278 0.460", "O -2.948 0.482 -0.655", "O -2.790 2.328 0.894", "O -0.699 1.564 -0.888", "Si 0.781 1.748 -1.524", "O 0.813 1.218 -3.059", "O 1.209 3.319 -1.642", "O 1.860 0.941 -0.602", "F -0.452 1.991 1.523", "O 1.085 0.765 3.443", "O 0.201 -1.438 -3.131", "O -2.165 -1.748 -1.693", "H 3.720 -2.012 -0.316", "H 2.423 0.343 2.385", "H 0.298 -0.905 3.401", "H -0.826 -3.650 0.860", "H -3.323 1.061 -1.339", "H -2.509 3.017 1.514", "H 0.607 0.259 -3.187", "H 1.197 3.869 -0.845", "H -2.650 -0.381 -1.114", "H 1.286 1.207 4.282", "H 0.515 1.380 2.937", "H 0.127 -1.828 -4.017", "H 0.918 -1.931 -2.701", "H -1.330 -1.643 -2.207", "H -1.920 -2.298 -0.921"], "saddle 2": ["O 0.947 -3.547 1.912", "Si 0.388 -2.587 0.719", "O -0.250 -3.566 -0.432", "O -0.838 -1.657 1.227", "Si -1.773 -0.330 1.017", "O -2.102 -0.129 -0.570", "O -3.206 -0.579 1.768", "O -1.050 0.973 1.637", "Si 0.460 1.689 1.623", "O 1.716 1.022 2.502", "O 0.579 3.186 0.738", "O 0.972 0.906 0.190", "Si 1.930 -0.180 -0.489", "O 3.537 0.075 -0.294", "O 1.707 -0.171 -2.107", "O 1.589 -1.670 0.127", "F 0.014 2.671 2.962", "O 0.523 3.375 -1.666", "O -2.374 -2.428 -1.873", "O -0.660 1.169 -2.488", "H 1.424 3.351 -2.028", "H 0.322 -4.199 -0.892", "H -2.284 -0.968 -1.088", "H -3.214 -0.710 2.728", "H 1.744 1.309 3.426", "H 0.283 3.996 1.184", "H 3.910 -0.036 0.593", "H 0.874 0.264 -2.405", "H 1.491 -3.163 2.616", "H 0.577 3.273 -0.429", "H 0.055 2.557 -2.019", "H -3.198 -2.900 -1.676", "H -1.665 -2.955 -1.441", "H -1.225 0.765 -1.781", "H -1.202 1.195 -3.291"], "intermediate 2": ["O -0.666 -2.589 0.042", "Si -1.161 -1.556 1.212", "O -2.284 -2.201 2.202", "O 0.177 -1.151 2.042", "Si 1.313 0.008 2.226", "O 1.747 0.137 3.795", "O 2.616 -0.574 1.411", "O 0.763 1.394 1.640", "Si 0.831 2.539 0.424", "O 0.096 4.017 0.696", "O 1.728 2.148 -0.974", "O -0.596 1.968 -0.370", "Si -1.755 0.909 -0.591", "O -3.248 1.583 -0.596", "O -1.431 0.156 -2.032", "O -1.861 -0.244 0.565", "F 2.316 3.173 1.097", "O 1.165 0.107 -2.377", "O 1.857 -1.874 -0.956", "O -2.229 -2.449 -2.187", "H 1.002 -2.247 -0.640", "H -2.083 -3.022 2.676", "H 1.176 0.627 4.406", "H 3.428 -0.045 1.372", "H 0.680 4.648 1.141", "H 2.671 2.353 -0.899", "H -3.403 2.352 -1.164", "H -1.810 -0.746 -2.183", "H -1.243 -2.678 -0.757", "H 1.436 0.949 -1.841", "H 0.154 0.095 -2.356", "H 2.257 -1.474 -0.151", "H -3.172 -2.657 -2.084", "H 1.472 -0.718 -1.815", "H -1.942 -2.939 -2.975"], "saddle 3": ["O 2.777 -0.304 -2.430", "Si 1.374 -0.291 -1.603", "O 0.082 -0.670 -2.534", "O 1.129 1.171 -0.924", "Si 0.167 2.105 0.009", "O -1.395 1.870 -0.448", "O 0.639 3.661 -0.117", "O 0.264 1.721 1.563", "Si 0.657 0.634 2.749", "O 2.179 -0.054 2.707", "O -0.557 0.155 3.778", "O 0.101 -0.793 1.648", "Si 0.928 -2.034 0.928", "O 2.086 -2.629 1.898", "O -0.082 -3.262 0.597", "O 1.548 -1.437 -0.467", "F 1.177 1.867 3.806", "O -1.646 1.339 -3.103", "O -1.827 -2.230 -1.244", "O -2.128 -0.455 0.751", "H 2.880 0.273 -3.201", "H -0.514 0.061 -2.840", "H -1.578 1.762 -1.416", "H 0.670 4.080 -0.989", "H 2.847 0.429 3.216", "H -0.630 0.714 4.566", "H 2.492 -1.911 2.428", "H -0.761 -3.093 -0.099", "H -1.223 -1.760 -1.865", "H -1.362 2.037 -3.716", "H -2.515 1.050 -3.425", "H -2.491 -2.684 -1.785", "H -1.029 -0.649 1.249", "H -2.208 -1.106 0.000", "H -2.049 0.433 0.312"], "intermediate 3": ["O 3.367 0.232 -0.848", "Si 1.819 0.085 -1.340", "O 1.903 -0.003 -2.954", "O 0.918 1.365 -0.882", "Si -0.069 2.061 0.213", "O -1.608 1.619 -0.106", "O 0.064 3.687 0.176", "O 0.393 1.646 1.710", "Si 0.944 0.403 2.641", "O 2.154 -0.551 2.027", "O -0.022 -0.088 3.888", "O -0.206 -0.819 1.554", "Si 0.201 -1.962 0.409", "O 0.922 -3.247 1.094", "O -1.170 -2.515 -0.257", "O 1.134 -1.255 -0.711", "F 1.953 1.354 3.582", "O -2.084 -0.442 -1.761", "O -0.585 -0.099 -4.041", "O -2.645 -0.100 1.855", "H 3.526 0.154 0.106", "H 1.041 -0.033 -3.440", "H -2.559 0.639 1.213", "H -0.290 4.166 -0.587", "H 3.040 -0.351 2.363", "H 0.184 0.336 4.734", "H 1.701 -3.074 1.645", "H -1.609 -1.867 -0.867", "H -0.834 0.720 -4.502", "H -3.021 -0.461 -2.006", "H -1.774 0.890 -0.766", "H -0.706 -0.804 -4.698", "H -1.203 -0.637 1.706", "H -1.587 -0.344 -2.611", "H -3.294 -0.705 1.462"], "saddle 4": ["O 3.360 0.233 -0.809", "Si 1.820 0.065 -1.322", "O 1.924 0.005 -2.937", "O 0.896 1.329 -0.862", "Si -0.083 2.042 0.225", "O -1.625 1.598 -0.069", "O 0.054 3.667 0.166", "O 0.392 1.660 1.730", "Si 1.038 0.524 2.704", "O 2.194 -0.442 2.042", "O 0.064 -0.058 3.889", "O -0.232 -0.880 1.503", "Si 0.167 -2.000 0.362", "O 0.871 -3.311 1.025", "O -1.178 -2.552 -0.364", "O 1.154 -1.294 -0.721", "F 2.006 1.495 3.621", "O -2.097 -0.413 -1.782", "O -0.560 -0.096 -4.044", "O -2.699 -0.104 1.895", "H 3.495 0.154 0.149", "H 1.068 -0.029 -3.431", "H -2.572 0.630 1.256", "H -0.307 4.139 -0.599", "H 3.087 -0.318 2.399", "H 0.210 0.336 4.763", "H 1.650 -3.175 1.585", "H -1.622 -1.880 -0.940", "H -0.795 0.712 -4.530", "H -3.031 -0.422 -2.043", "H -1.795 0.881 -0.741", "H -0.678 -0.817 -4.685", "H -1.206 -0.703 1.687", "H -1.586 -0.308 -2.623", "H -3.383 -0.667 1.500"], "the products' complex": ["O 2.259 -0.270 -2.066", "Si 0.672 -0.369 -1.740", "O -0.082 -0.495 -3.171", "O 0.185 0.950 -0.924", "Si -0.108 2.265 -0.054", "O -1.740 2.416 -0.073", "O 0.654 3.593 -0.609", "O 0.448 2.082 1.463", "Si 0.839 1.054 2.654", "O 1.981 0.012 2.156", "O -0.419 0.256 3.276", "O -1.245 -1.373 1.326", "Si -0.146 -2.331 0.585", "O 1.102 -2.545 1.612", "O -0.744 -3.795 0.174", "O 0.325 -1.667 -0.820", "F 1.401 1.960 3.850", "O -2.689 -1.139 -2.728", "O 3.591 0.690 0.128", "O -3.004 -0.103 -0.134", "H 2.833 0.058 -1.332", "H -1.041 -0.736 -3.128", "H -2.162 3.147 0.404", "H 0.434 3.931 -1.490", "H 2.611 0.272 1.427", "H -0.842 -0.395 2.653", "H 1.544 -1.718 1.911", "H -1.127 -4.355 0.866", "H 3.662 1.657 0.057", "H -3.341 -0.813 -3.368", "H -2.816 -2.101 -2.708", "H 4.502 0.378 0.252", "H -1.943 -0.901 0.765", "H -2.926 -0.433 -1.056", "H -2.667 0.818 -0.157"], "saddle 5": ["O -1.267 -2.946 -0.441", "Si -1.841 -1.923 0.707", "O -3.017 -2.585 1.614", "O -0.535 -1.531 1.579", "Si 0.692 -0.497 1.872", "O 1.053 -0.486 3.462", "O 1.987 -1.054 1.057", "O 0.262 0.985 1.383", "Si 0.149 2.096 0.193", "O -0.150 3.626 0.689", "O 1.128 1.838 -1.125", "O -1.309 1.733 -0.513", "Si -2.431 0.676 -0.950", "O -3.933 1.303 -0.942", "O -1.977 0.173 -2.459", "O -2.510 -0.599 0.053", "F 2.226 2.751 0.943", "O 0.659 -0.153 -2.718", "O 1.265 -2.172 -1.378", "O 3.854 0.788 1.002", "H 0.408 -2.582 -1.125", "H -2.858 -3.428 2.064", "H 0.435 -0.083 4.090", "H 2.773 -0.423 1.018", "H 0.651 4.012 1.082", "H 2.051 2.075 -0.925", "H -4.121 2.096 -1.466", "H -2.557 -0.424 -2.958", "H -1.879 -3.371 -1.062", "H 0.933 0.640 -2.147", "H -0.342 -0.109 -2.744", "H 1.632 -1.821 -0.530", "H 4.381 0.814 1.814", "H 0.921 -1.026 -2.166", "H 3.264 1.605 1.029"]}, "run_times": ["search by a learned potential (OrbMol-v2) plus a model of solvation (35 atoms): 817 s on 32 vCPUs (AMD EPYC).", "convergence of saddles, with the descents to their ends, by B3LYP-D4 in C-PCM water, in PySCF, 6 runs (35 atoms): 1,075 to 1,784 s each on 16 vCPUs (AMD EPYC, Intel Xeon).", "relaxation of the lowest candidates by B3LYP-D4 in C-PCM water, in PySCF, 7 runs (24 to 35 atoms): 396 to 1,186 s each on 16 vCPUs (AMD EPYC, Intel Xeon).", "vibrations by B3LYP-D4 in C-PCM water, in PySCF, 22 runs (24 to 35 atoms): 601 to 1,852 s each on 32 vCPUs (AMD EPYC, Intel Xeon).", "def2-TZVPD single points in PySCF, in four functionals in SMD water, and in ωB97M-V also in C-PCM and a vacuum, 11 runs (35 atoms): 850 to 1,192 s each on 16 vCPUs (AMD EPYC, Intel Xeon).", "search by a learned potential (OrbMol-v2) plus a model of solvation, 3 runs (11 to 26 atoms): 238 to 412 s each on 16 vCPUs (AMD EPYC, Intel Xeon).", "relaxation of the lowest candidates by B3LYP-D4 in C-PCM water, in PySCF, 2 runs (2 to 11 atoms): 12 to 117 s each on 4 vCPUs (AMD EPYC).", "vibrations by B3LYP-D4 in C-PCM water, in PySCF, 2 runs (2 to 11 atoms): 7 to 113 s each on 4 vCPUs (AMD EPYC).", "search by a learned potential (OrbMol-v2) plus a model of solvation (2 atoms): 11 s on 4 vCPUs (AMD EPYC).", "def2-TZVPD single points in PySCF, in four functionals in SMD water, and in ωB97M-V also in C-PCM and a vacuum, 2 runs (24 to 26 atoms): 800 to 920 s each on 8 vCPUs (AMD EPYC).", "def2-TZVPD single points in PySCF, in four functionals in SMD water, and in ωB97M-V also in C-PCM and a vacuum, 2 runs (2 to 11 atoms): 11 to 71 s each on 4 vCPUs (AMD EPYC)."]}